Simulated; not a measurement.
{"formula": "BaCaAu3", "space_group": "Cmcm", "property": "Mössbauer parameters", "of": {"nucleus": "197Au"}, "method": {"name": "r²SCAN", "program": "dft", "known_error": "Those of linear gold(I) were 11 to 38% too small, and those of square-planar gold(III) up to 1.9 mm/s off, most of all where the measured one is near zero."}, "notes": ["Spin–orbit coupling is left out, which can move the gradients at and beside Au. In our tests it moved some heavy elements' by next to nothing, and Bi's in Bi₂Se₃ by over half.", "The line was fitted to shifts from −1.47 to +2.45 mm/s, so one outside that range may be further off."], "values": {"sites": {"Au1": {"isomer_shift_mm_per_s": null, "quadrupole_splitting_mm_per_s": 2.82, "Vzz_1e21_V_per_m2": 25.4, "asymmetry": 0.53, "Vzz_axis": "along a"}, "Au2": {"isomer_shift_mm_per_s": null, "quadrupole_splitting_mm_per_s": 3.15, "Vzz_1e21_V_per_m2": 29.3, "asymmetry": 0.28, "Vzz_axis": "along a"}, "Au3": {"isomer_shift_mm_per_s": null, "quadrupole_splitting_mm_per_s": 1.67, "Vzz_1e21_V_per_m2": 14.9, "asymmetry": 0.58, "Vzz_axis": "along a"}}}, "structure": {"cell": {"a": 4.114, "b": 28.327, "c": 4.659}, "sites": [["Ba", "4c", 0, 0.0754, 0.25], ["Ca", "4c", 0, 0.793, 0.25], ["Au", "4c", 0, 0.3727, 0.25], ["Au", "4c", 0, 0.4725, 0.25], ["Au", "4c", 0, 0.6859, 0.25]], "relaxed_in": "r²SCAN", "starting_structure": "a calculated one from the Alexandria database"}, "ground_state": {"method": "r²SCAN", "program": "dft", "energy_above_hull_meV_per_atom": 11, "magnetic_order": "none"}, "notes_on_the_results": {"notes": ["The parameters are for atoms at rest. Velocities are for the γ ray of 77.3 keV. The splitting has the sign of eQVzz, for the ground level's tabulated quadrupole moment Q of +547 mb (Stone, IAEA, INDC(NDS)-0833, 2021). A site's number counts its element's sites in the structure's order.", "At Au1 the isomer shift comes out as +6.04 mm/s.", "At Au2 the isomer shift comes out as +5.65 mm/s.", "At Au3 the isomer shift comes out as +6.08 mm/s.", "By Löwdin's projections in the DFT code, Au1's d orbitals hold 9.73 electrons, and dxy + dx²−y² − (dxz + dyz)/2 − dz² is 0.00, with z along the axis of Vzz; Au2's d orbitals hold 9.74 electrons, and dxy + dx²−y² − (dxz + dyz)/2 − dz² is −0.01, with z along the axis of Vzz; Au3's d orbitals hold 9.74 electrons, and dxy + dx²−y² − (dxz + dyz)/2 − dz² is −0.02, with z along the axis of Vzz. These counts move charge from anions to cations, so they compare only between sites with like neighbours, and to about 0.03 electron. A positive imbalance makes Vzz more positive, but uneven p orbitals, which aren't counted, often outweigh it.", "The isomer shift is against a source in Pt, from the density at the nucleus by a straight line that is fitted to the measured shifts of 12 sites. It misses those by nearly a fifth of their range, so the shift isn't given as a value."]}, "run_times": {"this_property": ["r²SCAN single point with electric field gradients (10 atoms, 1,440 k-points): 3.1 min on 4 vCPUs (Intel Xeon).", "r²SCAN single point with electric field gradients on a coarser k-mesh as a check (10 atoms, 800 k-points): 59 s on 4 vCPUs (Intel Xeon).", "r²SCAN single point (10 atoms, 432 k-points): 17 s on 16 vCPUs (AMD EPYC).", "Together these used 21 vCPU-minutes."]}}